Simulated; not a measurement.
{"formula": "K3NaPu2O6", "space_group": "C2/m", "property": "refractive index and optical absorption", "method": {"name": "r²SCAN by independent particles, moved to HSE06's gap, without excitons, local fields, phonons or spin–orbit coupling", "program": "dft", "known_error": "We have no test on magnets, and in our tests on 54 other crystals with direct gaps over 1.2 eV, it missed the refractive index measured below the gap by 3% on average."}, "notes": ["Spin–orbit coupling, which is left out, splits a partly filled f shell, and may change the gap and this spectrum markedly.", "The onsets share the error of HSE06's gap. We have no test on such magnets, and in our tests on four magnetic dioxides of actinides HSE06 missed the measured gap by 0.3 eV on average.", "Coordinates of k are in the reciprocal axes of the conventional cell.", "The remaining notes are on the crystal's structure and ground state.", "A partly filled 5f shell has several states in r²SCAN, and a calculation can end in one that is up to 0.1 eV per atom above the lowest, with another gap and another ranking of the magnetic orders.", "r²SCAN puts the filled 5f levels of plutonium too high and the empty ones too low, so the real gap may be much wider than r²SCAN's, as it was by 1.5 to 2 eV in our tests of three dioxides.", "r²SCAN can choose the wrong magnetic order, or give one to a crystal that really has none."], "caution": "Some of these results are doubtful; see the notes after them.", "values": {"refractive_index_at_long_wavelengths": 1.89, "electronic_permittivity": 3.58, "refractive_index_at_589_nm": 1.96, "refractive_index_at_589_nm_by_polarisation": {"nearly perpendicular to the ab plane": 1.78, "at 4° from a": 2.04, "along b": 2.05}, "birefringence_at_long_wavelengths": 0.196, "birefringence_at_589_nm": 0.268, "abbe_number": 13, "onset_of_direct_absorption_at_1_per_μm_eV": 2.98, "onset_above_band_gap_eV": 0.29, "onset_of_direct_absorption_at_10_per_μm_eV": 3.23, "direct_absorption_at_589_nm_per_μm": 0, "efficiency_of_an_ideal_solar_cell_0.5_μm_thick_by_direct_absorption_percent": 4.4}, "structure": {"cell": {"a": 6.036, "b": 10.577, "c": 6.476, "beta": 108.03}, "sites": [["K", "2a", 0, 0, 0], ["K", "4g", 0, 0.3451, 0], ["Na", "2d", 0, 0.5, 0.5], ["Pu", "4h", 0, 0.1666, 0.5], ["O", "4i", 0.1969, 0, 0.6886], ["O", "8j", 0.2495, 0.3153, 0.6928]], "relaxed_in": "r²SCAN", "starting_structure": "a calculated one from the Alexandria database"}, "ground_state": {"method": "r²SCAN", "program": "dft", "energy_above_hull_meV_per_atom": 0, "magnetic_order": "ferromagnetic", "kind_of_order_is_decided_in_this_method": false}, "notes_on_the_results": {"notes": ["Every transition is moved up by 2.10 eV, which makes the least direct gap 2.89 eV, as in HSE06. The band gap in HSE06 is 2.69 eV, and without phonons nothing is absorbed between the two.", "The transition across r²SCAN's least direct gap, at the zone-boundary point k = (0, 1, 0), is forbidden or nearly so: its Kane energy 2|p|²/m is under 0.01 eV. No transition at that point up to 3.0 eV higher has a mean Kane energy of 1 eV.", "Some polarisation reaches 1 per μm at 2.93 eV, and at 3.71 eV all of them do, a spread of 0.79 eV. The first polarisation lies along b and the last nearly perpendicular to the ab plane, 90° apart.", "Up to 10 eV, the mean ε₂, smoothed by 0.1 eV, has peaks of 2.2 at 3.4 eV, 1.6 at 4.1 eV and 3.6 at 7.8 eV.", "Sunlight (AM1.5G) offers 4.1 mA/cm² above the band gap of 2.69 eV, of which a film 500 nm thick on a mirror, with no reflection at its front, absorbs 2.0 by direct transitions. With only the radiative loss of a perfect absorber with that gap, a film's efficiency would be 4.4%. That is as uncertain as the absorption near the edge.", "The shift exceeds the gap that it corrects, so the strength of the absorption near the edge is uncertain. Where that absorption is strong, the index is uncertain too, even at long wavelengths. In a magnet one shift for all transitions is crude, and those within an ion's own shell, which colour many such crystals, are missing. With Pu, spin–orbit coupling could lower the edge by anything from almost nothing to about 1.2 eV, and no value from this spectrum is corrected for that. If p, d or f levels of Pu form a band edge, spin–orbit coupling mixes them, which can brighten a weak or forbidden transition, though not one that parity forbids, and can shrink the spread between polarisations. r²SCAN misplaces the f levels of Pu, so the transitions from or to them are unreliable.", "The remaining notes are on the crystal's structure and ground state.", "The ground state's moments on plutonium are the spins alone, without the orbital moments that spin–orbit coupling brings. The real moments on plutonium, and their order, may be quite different, or they may vanish.", "The magnetic order is undecided, since the lowest states are too close to rank with confidence."]}, "run_times": {"this_property": ["HSE06 single point with band energies, 2 runs (12 atoms, 36 k-points, bands at 3 k-points, spin-polarised): 2.1 to 4.9 min each on 16 vCPUs.", "PBEsol+U single point, 2 runs (12 atoms, 18 k-points, spin-polarised): 9 to 10 s each on 4 vCPUs (Intel Xeon).", "PBEsol+U search for the lowest filling of the orbitals (12 atoms, 18 k-points, spin-polarised, light settings): 41 s on 4 vCPUs (Intel Xeon).", "r²SCAN single point with independent-particle optics, 2 runs (12 atoms, 192 k-points, spin-polarised): 38 s (1 k-point for the optics, 41 empty bands) and 2.2 min (65 empty bands, k·p interpolation between the k-points) on 16 vCPUs.", "Together these used 2.7 vCPU-hours."]}}